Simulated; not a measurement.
{"formula": "CaPtO3", "space_group": "Cmcm", "property": "the elastic constants, and the bulk, shear and Young's moduli", "method": {"name": "small strains, starting from the crystal as relaxed in revPBE", "program": "our DFT code", "run_in": "revPBE", "as_run": ["Our DFT code strained the relaxed crystal, in revPBE."], "in_general": "The cell is strained slightly along each independent direction, its atoms are relaxed, and the elastic constants are read from the stresses, in the ground state's own method and magnetic order. The moduli are Hill's means for a dense polycrystal at 0 K. They say how a perfect crystal gives at first, and nothing of when it yields or breaks. Our DFT code, VASP or ABINIT gives the forces and stresses, and our own scripts fit the constants to them. Outside our DFT code they also relax the atoms, and they correct VASP's stress for its cutoff."}, "notes": ["Our DFT code strained the relaxed crystal, in revPBE."], "structure": {"cell": {"a": 3.201, "b": 10.082, "c": 7.472}, "sites": [["Ca", "4c", 0, 0.2526, 0.25], ["Pt", "4a", 0, 0, 0], ["O", "4c", 0, 0.9168, 0.25], ["O", "8f", 0, 0.3731, 0.546]], "relaxed_in": "revPBE", "starting_structure": "a measured one from the Crystallography Open Database"}, "values": {"bulk_modulus_in_GPa": 134, "shear_modulus_in_GPa": 65, "Young's_modulus_in_GPa": 167}, "notes_on_the_results": {"notes": ["Elastic constants in GPa (atoms relaxed under strains of about 1%, x along a and y in the plane of a and b): C₁₁ = 309, C₁₂ = 73.7, C₁₃ = 46.3, C₂₂ = 197, C₂₃ = 96.7, C₃₃ = 278, C₄₄ = 54.2, C₅₅ = 40.7, C₆₆ = 61.5.", "A polycrystal, by Hill's mean: bulk modulus 134 GPa, shear modulus 64.6 GPa, Young's modulus 167 GPa, Poisson's ratio 0.29."]}, "run_times": {"this_calculation": ["Our DFT code, revPBE relaxation in a fixed cell for the elastic constants, 7 runs (10 atoms, 162 k-points): from 7 s (2 steps) to 12 s (4 steps) on 4 vCPUs (AMD EPYC), summing to 63 s."]}}